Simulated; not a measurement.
{"formula": "Na2MgBr4", "space_group": "Cmmm", "property": "Bader charges", "method": {"name": "r²SCAN+rVV10, with Bader's analysis of the density", "program": "our DFT code", "known_error": "In our tests on over 100 crystals, our DFT code's and VASP's mean charges of an element differed by 0.01 e in the median, and by about 0.3 e at most, in perchlorates, where our DFT code's match a calculation with all the electrons."}, "notes": ["A Bader charge is not an oxidation state: in a salt it's usually smaller, and in an alloy it also counts how the atoms share the space.", "Our own script averages the atoms' charges, and gives any maximum of the density on a bond between two like atoms of a non-metal or metalloid to those atoms.", "The remaining notes are on the crystal's structure and ground state.", "The gap of a halide in r²SCAN+rVV10 is typically 25 to 35% too narrow, by our tests."], "caution": "The crystal's structure or ground state is in some doubt; see the notes after the results.", "values": {"mean_charges_e": {"Na": 0.87, "Mg": 1.72, "Br": -0.86}, "mean_basin_volumes_Å3": {"Na": 9.3, "Mg": 6.1, "Br": 40.9}}, "structure": {"cell": {"a": 8.37, "b": 11.615, "c": 3.979}, "sites": [["Na", "4e", 0.25, 0.25, 0], ["Mg", "2c", 0.5, 0, 0.5], ["Br", "4g", 0.2785, 0, 0], ["Br", "4j", 0, 0.2689, 0.5]], "relaxed_in": "r²SCAN+rVV10", "starting_structure": "a calculated one, made by putting other elements into a structure from the Materials Project or the Crystallography Open Database and relaxing it with the learned potential PET-OMat"}, "ground_state": {"method": "r²SCAN+rVV10", "program": "our DFT code", "energy_above_hull_meV_per_atom": 12, "magnetic_order": "none"}, "notes_on_the_results": {"notes": ["The basins leave out 3% of the cell, where the density is under 0.001 electrons per bohr³.", "The remaining notes are on the crystal's structure and ground state.", "Only estimates put some other structures of this formula higher, so one may still be lower. They rest partly on a stored DFT result in our DFT code's r²SCAN, shifted by a fit to the scale of our DFT code's r²SCAN+rVV10, and partly on a structure that a learned potential relaxed, and DFT didn't."]}, "run_times": {"this_property": ["Our DFT code, r²SCAN+rVV10 single point with Bader charges (7 atoms, 224 k-points): 23 s on 4 vCPUs (Intel Xeon)."]}}